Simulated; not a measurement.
{"formula": "Sn3O4", "space_group": "P4_2/mbc", "property": "point defect", "of": {"defect": "Sn vacancy", "site": ["Sn", "8h", 0.1482, 0.1657, 0]}, "method": {"name": "r²SCAN supercell at one k-point, searched from several starting structures in PBEsol, corrected for its size, and set against HSE06's band edges", "program": "VASP 6.6.1, with our DFT code for the band edges and the permittivity, and pydefect 0.10.1 for the correction"}, "notes": ["Two or more of the vacancy's holes can bond the anions around it in many ways, and the search began from few of those. In our tests on cations' vacancies a wider one lowered some states by over 1 eV, and changed the stable charges of 25 of 38, mostly by adding a positive one low in the gap. So at the charges that hold that many holes the energy may be too high, and a stable charge or a level may be missing or wrong. Whether a charge more positive than −1 is stable isn't known, since that turns on an energy that this method can't give.", "The remaining notes are on the crystal's structure and ground state.", "The gap in r²SCAN is typically 20 to 30% too narrow, by our tests."], "caution": "Some of these results are doubtful; see the notes after them.", "structure": {"cell": {"a": 8.679, "c": 6.221}, "sites": [["Sn", "4d", 0, 0.5, 0.25], ["Sn", "8h", 0.1482, 0.1657, 0], ["O", "8g", 0.3314, 0.8314, 0.25], ["O", "8h", 0.1002, 0.6245, 0]], "relaxed_in": "r²SCAN", "starting_structure": "a guess, made by putting other elements into another crystal's structure, and relaxing or resizing it with learned potentials"}, "values": {"host_band_gap_eV": 2.36, "stable_charges": [-1, -2], "further_charges_may_be_stable": true, "transition_levels": [{"charges": "-1/-2", "above_valence_band_eV": null, "below_conduction_band_eV": null}], "formation_energy_with_fermi_level_at_valence_band_top_eV": {"-1": null, "-2": 4.66}, "formation_energy_with_fermi_level_in_mid_gap_eV": 2.3, "growth_for_these_energies": {"favours_the_defect": "most", "chemical_potentials_from_elements_at_0_K_eV": {"Sn": 0.0}, "in_equilibrium_with": ["the phases into which the crystal would decompose, in its place", "elemental Sn"]}}, "ground_state": {"method": "r²SCAN", "program": "our DFT code", "energy_above_hull_meV_per_atom": 38, "magnetic_order": "none"}, "notes_on_the_results": {"notes": ["Charges from +2 to −2 were calculated, in a supercell of 56 atoms whose images lie 10.7 Å apart. There, at one mean-value k-point, away from Γ, VASP relaxed 18 defect structures with PBEsol, and then, with r²SCAN, the best at each charge that the defect held. A relaxation stops, often at its first step in the second functional, once it is predicted to gain under 4 meV more in the first or 8 meV in the second, and that gain is counted. One that runs out of steps may have up to 50 meV left. The size correction (after Kumagai and Oba) uses a static permittivity of 11.0 to 14.0 by axis. Of three sites it is on the one that is lowest at a charge of 0, by 0.20 and 2.10 eV in PBEsol. Its other charges were started only there, and on another site its levels may differ.", "Aligned by the mean electrostatic potential, HSE06's valence-band top lies 0.31 eV below r²SCAN's, and its conduction-band bottom 0.21 eV above r²SCAN's, whose gap is 1.84 eV with the supercell's settings. These values leave out spin–orbit coupling, which hardly changes the ground state's gap. Unless it is said below, a deep level stays put while those edges move, so its depth changes by that edge's shift.", "The level (−1/−2) isn't settled: at a charge of −1, its hole might trap itself in so polar a crystal, and no distortion that would trap it was calculated. At a charge of 0 the hole has a wide orbital made of the band's own states, so that hole's energy is counted from the valence-band top, and moves with it from r²SCAN to HSE06.", "At a charge of 0, its 3 nearest O (at first 2.13 to 2.21 Å away) move by 0.1 to 0.3 Å outwards. At a charge of −2, its 3 nearest O (at first 2.13 to 2.21 Å away) move about 0.15 Å outwards.", "These energies put the crystal 38 meV per atom above its competing phases of other formulas, so it is taken as level with them, which narrows the chemical potentials' range or fixes them.", "These further numbers aren't settled. A state at a charge of −1 isn't counted, since a carrier might trap itself more deeply. If it is counted, then by r²SCAN's own states, at +1, 0, −1 and −2, (0/−1) lies 0.04 eV above the valence-band top, and (−1/−2) lies 0.39 eV above the valence-band top. A carrier in a wide orbital is counted from its band edge there, and moves with it from r²SCAN to HSE06. The energy of so spread a hole depends on the cell. At its one k-point, the perfect crystal's highest filled level lies 0.06 eV below the valence-band top.", "These numbers aren't settled, and are only for information. With the Fermi level at the valence-band top, the formation energy came out at 4.24 eV at a charge of 0 and 4.41 eV or less at −1. A bound isn't a run's energy, but that of the next charge with a weakly bound carrier added.", "O₂ is taken as no richer than at 1000 K and 1 bar, and all else is at 0 K. With the Fermi level less than 0.03 eV below the conduction-band bottom its energy is below zero, so it would form until it had pushed the Fermi level back.", "The remaining notes are on the crystal's structure and ground state.", "The crystal's relaxation began in space group Pbam with 28 atoms in the primitive cell, and ended within 0.03 Å of the higher symmetry of space group P4_2/mbc."], "on_the_method": {"known_error": "This sort of defect wasn't checked systematically, but donors' levels deeper than 0.1 eV were 0.4 eV from measured ones on average, and anion vacancies' 0.6 eV; formation energies were 0.5 eV off for Schottky and Frenkel pairs, nearly all in halides, and a like calculation of neutral oxygen vacancies was 0.8 eV off."}}, "run_times": {"this_property": ["Our DFT code, r²SCAN single point (28 atoms, 24 k-points): 21 s on 4 vCPUs (Intel Xeon).", "Our DFT code, r²SCAN single point (28 atoms, 72 k-points): 9 s on 16 vCPUs (Intel Xeon).", "Our DFT code, HSE06 single point with band energies (28 atoms, 36 k-points, bands at 1 k-point): 83 s on 32 vCPUs (Intel Xeon).", "Our DFT code, r²SCAN single point with band energies (28 atoms, 54 k-points, bands at 4 k-points): 8 s on 16 vCPUs (Intel Xeon).", "Our DFT code, r²SCAN DFPT Γ-point phonons, permittivity and Born charges with their ground state (28 atoms, 45 k-points, further k-points of its own for the field's response): 3.1 min on 16 vCPUs (Intel Xeon).", "pydefect, finite-size charge corrections, 15 runs: 2 to 3 s each on 4 vCPUs (Intel Xeon), summing to 31 s.", "Its runs, timed or not, include those on the perfect crystal, and any on an element, but not those behind its hull of competing phases."]}}